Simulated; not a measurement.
{"series": "Guests making the same hops into vacancies of amorphous Ti₄₇N₃₃O₂₀, in which only the guest changes", "guest": "V", "host": "amorphous Ti₄₇N₃₃O₂₀", "what": "One V atom on a site of Ti, hopping into a vacancy of that site's element beside it. A real glass needn't diffuse by vacancies, which can close up, above all when it's warm.", "method": "Plane-wave PAW DFT in our DFT code, in neutral cells at the host's own lattice, with a Gaussian smearing of 0.1 eV and no vibrational terms. r²SCAN relaxed the atoms to about 0.025 eV/Å, and ran climbing-image elastic bands to 0.06, at the one k-point (¼, ¼, ¼) and without the program's default test that a top has only one unstable direction. Its energies are single points with a search for lower electronic states, on a shifted 2×2×2 mesh, with a smooth cutoff centred on 540 eV, and are extrapolated to no smearing. PBEsol and RPBE have the same structures, scaled to the host's volume in that functional, with no relaxation or search of their own, so a very low barrier can come out negative. They start from r²SCAN's state, or for a foreign guest from V to Ni afresh, with a moment on it.", "search": "The learned potential PET-MAD-S 1.6 tried 24 random vacancies, each with up to three of its nearest like atoms. 20 stayed open at both ends of a hop with a barrier, and each took its easiest such hop. r²SCAN ran 12 of them for the host's own atom, and these are among those that it confirmed. So they aren't a fair sample of all its sites, and probably favour that atom over a guest. A guest starts from that atom's band. The potential also relaxed three bowed paths for it, and r²SCAN ran the lowest that went another way, if that was about as low. Other neighbours' hops, and the vacancy's way back round the guest, weren't tried.", "definitions": "The substitution energy is that of exchanging a host atom for the guest, with both elements as reservoirs. It and the binding count from any lower state to which the host relaxed once its atom was put back (host_settled_by_eV). A vacancy's formation energy is against its own element too. The binding is positive where the guest makes the vacancy cheaper to form. The barrier is the path's top over its start. The activation over the host's own atom is the guest's barrier, less that atom's on the same hop and less the binding. An element's reference is its crystal, relaxed in each functional: body-centred cubic V; hexagonal close-packed Ti. A rate is (kT/h) exp(−barrier/kT), with that prefactor assumed, for a guest that is already at the start. It ignores the hop back, and so is no rate of diffusion. Neighbours lie within 0.45 Å of the sum of the two covalent radii. Charges and volumes are Bader's, and are null where the program warned of unstable basins at or beside the guest, and for Be, whose charges proved erratic. Moments are Hirshfeld's, and in a host that is otherwise no magnet a small one on the cell alone may be an artefact. atoms_near lists those within 3.6 Å of the guest, by their x, y and z from it in Å. band is at the one k-point, and gives each image's distance of the guest from its start in Å, and its energy in eV. Of the other bands, an unfinished one was usually stopped as too high, so its top is no saddle, and one to no well ends under 0.05 eV below its top. band's_warnings are the program's own codes. estimated_change_at_a_relaxed_volume_eV comes from the pressures and the bulk modulus, and isn't included in any value.", "lab_check": "This sort of host hasn't been checked. In metallic glasses, changes between guests in the main method's mean activation over the host's own atom missed those in measured activation energies of diffusion by 105% of their size.", "known_errors": "Sites differ, and one guest's barriers in one host scatter by a median 60% of their mean. A missed path leaves a barrier too high. Twice as many bowed paths from another seed moved 48 barriers by a mean of 0.000 eV (0.0% of their mean size). Going from the one k-point to the mesh moved 1309 barriers of voids and vacancies by a mean of 0.05 eV (5% of their mean size), and a 3×3×3 mesh then moved 16 voids' barriers by a mean of 0.02 eV (1% of their mean size). VASP's r²SCAN, on the same structures, differed from 23 barriers by a mean of 0.005 eV (0.5% of their mean size). The test of a top's order left 13 voids' barriers unchanged, 12 of them in metallic glasses. Three more, in trial cells of nitrides, gave no comparison, as the repeat found a lower start. No larger cell was tried.", "the_host": {"cells": "3 periodic cells with no surface, chosen from four or five for a low energy and no strong Bragg peak, though so small a cell can be partly ordered or demixed. Learned potentials quenched them from the melt (NEP89, under 1 GPa, at about 400 K/ps; PET-MAD-S 1.6 at about 700 K/ps), with springs to keep hot anions from pairing. The learned PET-MAD-S 1.6 annealed each briefly and kept whichever of 400 or more local disturbances, swaps of unlike atoms among them, lowered it, and r²SCAN relaxed it to about zero stress. Such a glass can still settle further, and a deposited film can be more porous, less pure or crystalline.", "atoms_in_a_cell": {"N": 40, "O": 24, "Ti": 56}, "in_r²SCAN_without_spin": {"density_g_cm3": 4.66, "one_cell's_rough_bulk_modulus_GPa": 180, "states_at_the_Fermi_level_per_eV_and_atom": 0.39, "mean_Bader_charges_e": {"N": -1.72, "O": -1.32, "Ti": 1.79}}}, "over_the_hops": {"on_Ti_sites": {"substitution_energy_eV": {"count": 4, "mean": {"r²SCAN": 1.13, "PBEsol": 1.23, "RPBE": 1.12}, "r²SCAN's_range": [1.08, 1.19], "r²SCAN's_standard_error": 0.03, "methods'_agreement_beyond_0.05_eV": {"on_each_member's_sign": {"agree": 4, "disagree": 0}, "on_each_pair's_order": {"agree": 4, "disagree": 0, "too_close_to_tell": 2}}}, "binding_to_the_vacancy_eV": {"count": 4, "mean": {"r²SCAN": -0.09, "PBEsol": -0.14, "RPBE": -0.12}, "r²SCAN's_range": [-0.16, 0.0], "r²SCAN's_standard_error": 0.03, "methods'_agreement_beyond_0.05_eV": {"on_each_member's_sign": {"agree": 3, "disagree": 0, "too_close_to_tell": 1}, "on_each_pair's_order": {"agree": 2, "disagree": 1, "too_close_to_tell": 3}}}, "barrier_eV": {"count": 4, "mean": {"r²SCAN": 0.87, "PBEsol": 1.18, "RPBE": 1.02}, "r²SCAN's_range": [0.7, 1.08], "r²SCAN's_standard_error": 0.09, "methods'_agreement_beyond_0.05_eV": {"on_each_member's_sign": {"agree": 4, "disagree": 0}, "on_each_pair's_order": {"agree": 4, "disagree": 1, "too_close_to_tell": 1}}}, "activation_over_the_host's_own_atom_eV": {"count": 4, "mean": {"r²SCAN": 0.04, "PBEsol": 0.28, "RPBE": 0.19}, "r²SCAN's_range": [-0.09, 0.25], "r²SCAN's_standard_error": 0.08, "methods'_agreement_beyond_0.05_eV": {"on_each_member's_sign": {"agree": 2, "disagree": 2}, "on_each_pair's_order": {"agree": 4, "disagree": 0, "too_close_to_tell": 2}}}}}, "hops": [{"hop": 1, "cell": 1, "between_sites_of": "Ti", "barrier_eV": {"r²SCAN": 1.08, "PBEsol": 1.61, "RPBE": 1.24}, "end_over_start_eV": {"r²SCAN": 0.71, "PBEsol": 1.29, "RPBE": 1.07}, "substitution_energy_eV": {"r²SCAN": 1.19, "PBEsol": 1.41, "RPBE": 1.26}, "binding_to_the_vacancy_eV": {"r²SCAN": -0.11, "PBEsol": -0.09, "RPBE": -0.11}, "activation_over_the_host's_own_atom_eV": {"r²SCAN": 0.05, "PBEsol": 0.34, "RPBE": 0.2}, "barrier_of_the_host's_own_atom_eV": {"r²SCAN": 1.15, "PBEsol": 1.36, "RPBE": 1.15}, "vacancy's_formation_energy_with_no_guest_eV": {"r²SCAN": 2.46, "PBEsol": 2.42, "RPBE": 1.74}, "log10_of_the_hop's_rate_per_s": {"100 °C": {"r²SCAN": -1.8, "PBEsol": -8.8, "RPBE": -3.9, "spread": 7.0}, "400 °C": {"r²SCAN": 5.0, "PBEsol": 1.1, "RPBE": 3.9, "spread": 3.9}}, "in_r²SCAN": {"with_no_vacancy": {"distance_from_the_site_Å": 0.1, "neighbours": {"N": {"count": 3, "shortest_Å": 1.96, "mean_Å": 2.03}, "O": {"count": 2, "shortest_Å": 2.1, "mean_Å": 2.17}, "Ti": {"count": 9, "shortest_Å": 2.75, "mean_Å": 3.02}}, "charge_e": 1.38, "volume_Å³": 10.3, "moment_μB": 1.5, "cell's_moment_μB": 0.5, "moment's_size_in_each_method_μB": {"r²SCAN": 1.5, "PBEsol": 0.7, "RPBE": 1.2}}, "at_the_start": {"neighbours": {"N": {"count": 3, "shortest_Å": 1.98, "mean_Å": 2.02}, "O": {"count": 2, "shortest_Å": 2.1, "mean_Å": 2.17}, "Ti": {"count": 9, "shortest_Å": 2.64, "mean_Å": 3.05}}, "charge_e": 1.44, "volume_Å³": 10.1, "moment_μB": 1.5, "cell's_moment_μB": 1.0, "moment's_size_in_each_method_μB": {"r²SCAN": 1.5, "PBEsol": 0.7, "RPBE": 1.2}, "atoms_near": "N -0.39 -1.90 -0.40; N -1.63 0.36 1.09; N 0.94 -0.18 -1.84; O 1.67 -0.95 0.86; O 0.32 2.19 -0.38; Ti -0.36 1.52 -2.13; Ti 1.67 -2.01 -1.06; Ti -2.21 -1.73 0.39; Ti -0.88 -1.41 -2.39; Ti 0.53 -2.44 1.53; Ti -2.88 0.69 -0.87; Ti -1.33 -0.81 2.81; N 1.20 1.69 2.74; O 2.82 1.95 0.62; Ti 1.37 3.00 1.12; Ti -0.90 1.95 2.84"}, "at_the_top": {"neighbours": {"N": {"count": 1, "shortest_Å": 1.93, "mean_Å": 1.93}, "O": {"count": 4, "shortest_Å": 1.99, "mean_Å": 2.17}, "Ti": {"count": 5, "shortest_Å": 2.79, "mean_Å": 3.1}}, "charge_e": 1.64, "volume_Å³": 11.0, "moment_μB": 2.1, "cell's_moment_μB": 2.5, "moment's_size_in_each_method_μB": {"r²SCAN": 2.1, "PBEsol": 1.8, "RPBE": 2.0}, "atoms_near": "N -1.03 -1.23 -1.07; O -1.54 1.24 0.24; O 0.81 1.02 1.51; O 2.05 -0.45 -0.36; O -0.15 -1.94 1.64; Ti -2.41 0.51 -1.30; Ti -0.32 -2.96 -0.24; Ti 2.77 0.75 1.20; O 0.67 2.70 -1.63; Ti -0.65 -1.11 -3.03; Ti -0.40 2.24 2.40; O 2.39 -0.99 2.12"}, "moving_most_across_the_top": "the guest", "at_the_end": {"neighbours": {"N": {"count": 1, "shortest_Å": 1.98, "mean_Å": 1.98}, "O": {"count": 4, "shortest_Å": 1.98, "mean_Å": 2.09}, "Ti": {"count": 8, "shortest_Å": 2.68, "mean_Å": 3.19}}, "charge_e": 1.56, "volume_Å³": 10.4, "moment_μB": 1.8, "cell's_moment_μB": 3.5, "moment's_size_in_each_method_μB": {"r²SCAN": 1.8, "PBEsol": 1.4, "RPBE": 1.6}}, "jump_Å": 3.02, "neighbours_left_behind": 9, "other_atoms_that_moved_over_1_Å": [], "band": [[0.0, 0.0], [0.3, 0.41], [1.0, 0.84], [1.4, 0.87], [1.9, 0.96], [2.4, 1.08], [2.8, 0.86], [3.0, 0.69]], "band's_warnings": ["neb_electronic_states", "neb_end_point"], "moved_with_spin": true, "rise_in_the_cell's_pressure_from_start_to_top_GPa": 0.42, "estimated_change_at_a_relaxed_volume_eV": {"barrier": 0.0}}}, {"hop": 2, "cell": 1, "between_sites_of": "Ti", "barrier_eV": {"r²SCAN": 0.96, "PBEsol": 1.09, "RPBE": 1.02}, "end_over_start_eV": {"r²SCAN": -1.16, "PBEsol": -1.39, "RPBE": -1.1}, "substitution_energy_eV": {"r²SCAN": 1.16, "PBEsol": 1.29, "RPBE": 1.19}, "binding_to_the_vacancy_eV": {"r²SCAN": 0.0, "PBEsol": -0.08, "RPBE": -0.05}, "activation_over_the_host's_own_atom_eV": {"r²SCAN": 0.25, "PBEsol": 0.36, "RPBE": 0.31}, "barrier_of_the_host's_own_atom_eV": {"r²SCAN": 0.71, "PBEsol": 0.8, "RPBE": 0.75}, "vacancy's_formation_energy_with_no_guest_eV": {"r²SCAN": 2.74, "PBEsol": 3.13, "RPBE": 2.19}, "log10_of_the_hop's_rate_per_s": {"100 °C": {"r²SCAN": 0.0, "PBEsol": -1.8, "RPBE": -0.8, "spread": 1.8}, "400 °C": {"r²SCAN": 6.0, "PBEsol": 5.0, "RPBE": 5.5, "spread": 1.0}}, "in_r²SCAN": {"with_no_vacancy": {"distance_from_the_site_Å": 0.2, "neighbours": {"N": {"count": 6, "shortest_Å": 2.11, "mean_Å": 2.21}, "Ti": {"count": 12, "shortest_Å": 2.52, "mean_Å": 3.05}}, "charge_e": 1.37, "volume_Å³": 9.1, "moment_μB": 1.3, "cell's_moment_μB": 0.3, "moment's_size_in_each_method_μB": {"r²SCAN": 1.3, "PBEsol": 0.0, "RPBE": 0.4}}, "at_the_start": {"neighbours": {"N": {"count": 5, "shortest_Å": 2.03, "mean_Å": 2.12}, "Ti": {"count": 9, "shortest_Å": 2.66, "mean_Å": 3.05}}, "charge_e": 1.51, "volume_Å³": 9.4, "moment_μB": 1.5, "cell's_moment_μB": 2.6, "moment's_size_in_each_method_μB": {"r²SCAN": 1.5, "PBEsol": 0.4, "RPBE": 1.0}, "atoms_near": "N -1.65 0.09 -1.17; N 0.03 -1.98 -0.61; N 1.85 0.09 -0.94; N -0.01 2.15 0.37; N -1.37 -0.11 1.78; Ti -1.36 1.96 -1.16; Ti -2.02 -1.72 -0.59; Ti 1.53 2.04 -1.08; N 2.00 0.15 1.95; Ti 0.31 -0.10 2.89; Ti 2.05 -2.02 -0.77; Ti -1.44 1.90 1.89; N 0.35 -2.16 2.42; Ti 3.31 0.13 0.36; O -0.09 2.40 -2.47; Ti 1.56 2.52 1.84; O -3.13 1.68 0.36; Ti 0.02 -3.48 0.79"}, "at_the_top": {"neighbours": {"N": {"count": 4, "shortest_Å": 1.95, "mean_Å": 2.03}, "O": {"count": 1, "shortest_Å": 2.32, "mean_Å": 2.32}, "Ti": {"count": 7, "shortest_Å": 2.58, "mean_Å": 3.02}}, "charge_e": 1.69, "volume_Å³": 9.1, "moment_μB": 1.3, "cell's_moment_μB": 2.0, "moment's_size_in_each_method_μB": {"r²SCAN": 1.3, "PBEsol": 0.8, "RPBE": 1.0}, "atoms_near": "N 1.92 -0.15 -0.31; N -1.81 0.00 -0.80; N -0.04 -2.07 -0.09; N -0.17 1.93 0.81; O 0.29 1.53 -1.73; Ti -1.37 1.94 -1.00; Ti -2.07 -1.80 -0.05; N -1.51 -0.31 2.28; Ti 1.55 2.36 -0.33; Ti 1.99 -2.18 -0.24; N 1.94 -0.03 2.51; Ti -1.53 1.71 2.33; Ti 0.20 -0.27 3.33; Ti 3.28 -0.04 0.93; N 0.31 -1.82 -3.05"}, "moving_most_across_the_top": "the guest", "at_the_end": {"neighbours": {"N": {"count": 4, "shortest_Å": 1.88, "mean_Å": 1.94}, "O": {"count": 1, "shortest_Å": 2.13, "mean_Å": 2.13}, "Ti": {"count": 6, "shortest_Å": 2.74, "mean_Å": 2.87}}, "charge_e": 1.78, "volume_Å³": 8.4, "moment_μB": 0.6, "cell's_moment_μB": 1.1, "moment's_size_in_each_method_μB": {"r²SCAN": 0.5, "PBEsol": 0.0, "RPBE": 0.1}}, "jump_Å": 1.9, "neighbours_left_behind": 7, "other_atoms_that_moved_over_1_Å": [], "band": [[0.0, 0.0], [0.1, 0.11], [0.1, 0.29], [0.5, 0.88], [1.0, 0.55], [1.4, -0.11], [1.8, -0.83], [1.9, -1.04], [1.9, -1.21]], "band's_warnings": ["neb_electronic_states"], "moved_with_spin": true, "rise_in_the_cell's_pressure_from_start_to_top_GPa": -0.25, "estimated_change_at_a_relaxed_volume_eV": {"barrier": 0.0}}}, {"hop": 3, "cell": 2, "between_sites_of": "Ti", "barrier_eV": {"PBEsol": 0.88}, "end_over_start_eV": {"r²SCAN": -0.31, "PBEsol": -0.23, "RPBE": -0.24}, "substitution_energy_eV": {"r²SCAN": 1.08, "PBEsol": 1.14, "RPBE": 1.03}, "binding_to_the_vacancy_eV": {"r²SCAN": -0.1, "PBEsol": -0.23, "RPBE": -0.21}, "activation_over_the_host's_own_atom_eV": {"r²SCAN": -0.06, "PBEsol": 0.19, "RPBE": 0.08}, "barrier_of_the_host's_own_atom_eV": {"r²SCAN": 0.88, "PBEsol": 0.92, "RPBE": 0.84}, "vacancy's_formation_energy_with_no_guest_eV": {"r²SCAN": 2.26, "PBEsol": 2.71, "RPBE": 1.71}, "log10_of_the_hop's_rate_per_s": {"100 °C": {"r²SCAN": 3.1, "PBEsol": 0.9, "RPBE": 3.2, "spread": 2.3}, "400 °C": {"r²SCAN": 7.7, "PBEsol": 6.5, "RPBE": 7.8, "spread": 1.3}}, "in_r²SCAN": {"with_no_vacancy": {"distance_from_the_site_Å": 0.0, "neighbours": {"N": {"count": 5, "shortest_Å": 1.97, "mean_Å": 2.18}, "O": {"count": 1, "shortest_Å": 1.98, "mean_Å": 1.98}, "Ti": {"count": 10, "shortest_Å": 2.73, "mean_Å": 3.0}}, "charge_e": 1.53, "volume_Å³": 9.0, "moment_μB": 1.0, "cell's_moment_μB": 1.4, "moment's_size_in_each_method_μB": {"r²SCAN": 1.0, "PBEsol": 0.0, "RPBE": 0.5}}, "at_the_start": {"neighbours": {"N": {"count": 4, "shortest_Å": 1.98, "mean_Å": 2.06}, "O": {"count": 1, "shortest_Å": 2.01, "mean_Å": 2.01}, "Ti": {"count": 9, "shortest_Å": 2.74, "mean_Å": 3.07}}, "charge_e": 1.58, "volume_Å³": 9.3, "moment_μB": 1.4, "cell's_moment_μB": 1.4, "moment's_size_in_each_method_μB": {"r²SCAN": 1.4, "PBEsol": 0.7, "RPBE": 1.0}, "atoms_near": "N 0.89 1.34 -1.15; N -0.20 -0.59 1.91; O -0.86 -1.71 -0.61; N 1.94 -0.61 0.11; N -2.03 0.79 0.34; Ti 1.89 -0.46 -1.93; Ti 1.46 -1.67 1.66; Ti -1.67 0.65 2.19; Ti -2.69 -0.90 -0.54; N -1.83 0.21 -2.33; Ti -0.37 1.49 -2.65; Ti -0.63 -1.37 -2.70; Ti 0.11 3.30 -0.44; Ti -1.14 -2.72 1.77; Ti -2.75 1.74 -1.31; O 1.18 -2.47 -2.25; O 0.71 -0.12 -3.53"}, "at_the_top": {"neighbours": {"N": {"count": 4, "shortest_Å": 1.99, "mean_Å": 2.08}, "Ti": {"count": 8, "shortest_Å": 2.66, "mean_Å": 3.04}}, "charge_e": 1.33, "volume_Å³": 11.2, "moment_μB": 1.8, "cell's_moment_μB": 0.7, "moment's_size_in_each_method_μB": {"r²SCAN": 1.8, "PBEsol": 1.2, "RPBE": 1.5}, "atoms_near": "N 0.68 0.81 -1.68; N -0.54 -1.24 1.47; N 1.68 -1.09 -0.29; N -2.30 0.21 -0.12; Ti -2.00 0.02 1.75; Ti 1.16 -2.25 1.17; Ti -0.12 2.71 -0.95; O -1.18 -2.39 -1.18; N 1.43 1.37 2.22; Ti 1.61 -1.01 -2.33; Ti 0.61 -0.23 3.04; Ti -0.34 2.47 2.00; Ti -0.64 0.91 -3.14; Ti -2.82 -1.48 -1.03; N -2.07 -0.38 -2.81; O 1.83 2.97 -0.68"}, "moving_most_across_the_top": "the guest", "at_the_end": {"neighbours": {"N": {"count": 4, "shortest_Å": 1.94, "mean_Å": 1.99}, "Ti": {"count": 8, "shortest_Å": 2.75, "mean_Å": 2.95}}, "charge_e": 1.33, "volume_Å³": 10.7, "moment_μB": 1.0, "cell's_moment_μB": 0.8, "moment's_size_in_each_method_μB": {"r²SCAN": 1.0, "PBEsol": 0.3, "RPBE": 0.7}}, "jump_Å": 1.62, "neighbours_left_behind": 7, "other_atoms_that_moved_over_1_Å": [], "band": [[0.0, 0.0], [0.3, 0.29], [0.8, 0.7], [1.4, 0.37], [1.6, 0.09], [1.6, -0.02], [1.6, -0.3]], "moved_with_spin": true, "rise_in_the_cell's_pressure_from_start_to_top_GPa": 0.06, "estimated_change_at_a_relaxed_volume_eV": {"barrier": 0.0}}}, {"hop": 4, "cell": 3, "between_sites_of": "Ti", "barrier_eV": {"r²SCAN": 0.7, "PBEsol": 1.16, "RPBE": 1.1}, "end_over_start_eV": {"r²SCAN": 0.45, "PBEsol": 1.13, "RPBE": 0.98}, "substitution_energy_eV": {"r²SCAN": 1.1, "PBEsol": 1.1, "RPBE": 1.0}, "binding_to_the_vacancy_eV": {"r²SCAN": -0.16, "PBEsol": -0.18, "RPBE": -0.1}, "activation_over_the_host's_own_atom_eV": {"r²SCAN": -0.09, "PBEsol": 0.24, "RPBE": 0.15}, "barrier_of_the_host's_own_atom_eV": {"r²SCAN": 0.94, "PBEsol": 1.1, "RPBE": 1.04}, "vacancy's_formation_energy_with_no_guest_eV": {"r²SCAN": 1.98, "PBEsol": 2.32, "RPBE": 1.37}, "log10_of_the_hop's_rate_per_s": {"100 °C": {"r²SCAN": 3.4, "PBEsol": -2.8, "RPBE": -1.9, "spread": 6.2}, "400 °C": {"r²SCAN": 7.9, "PBEsol": 4.5, "RPBE": 4.9, "spread": 3.4}}, "in_r²SCAN": {"with_no_vacancy": {"distance_from_the_site_Å": 0.1, "neighbours": {"N": {"count": 6, "shortest_Å": 1.94, "mean_Å": 2.19}, "Ti": {"count": 11, "shortest_Å": 2.6, "mean_Å": 2.94}}, "charge_e": 1.38, "volume_Å³": 8.8, "moment_μB": 0.0, "cell's_moment_μB": 1.0}, "at_the_start": {"neighbours": {"N": {"count": 5, "shortest_Å": 1.91, "mean_Å": 2.09}, "Ti": {"count": 10, "shortest_Å": 2.63, "mean_Å": 2.9}}, "charge_e": 1.4, "volume_Å³": 9.0, "moment_μB": 0.3, "cell's_moment_μB": 1.1, "moment's_size_in_each_method_μB": {"r²SCAN": 0.3, "PBEsol": 0.0, "RPBE": 0.0}, "atoms_near": "N -0.08 -1.90 0.19; N 1.47 -0.05 -1.33; N 1.17 1.48 0.99; N -1.28 0.64 1.60; N -1.78 -0.08 -1.38; Ti -0.66 2.47 0.61; Ti 1.90 -1.81 -0.55; Ti -1.34 -1.45 1.83; Ti 1.86 1.89 -0.87; N 0.11 2.48 -1.34; Ti 0.44 0.66 2.79; Ti -2.87 0.49 0.33; Ti -2.01 -2.03 -1.02; Ti -1.53 1.62 -2.12; Ti 2.82 0.35 1.28; Ti 1.34 -1.99 2.04; O -2.39 2.33 -0.37; N -2.92 -1.61 0.75"}, "at_the_top": {"neighbours": {"N": {"count": 4, "shortest_Å": 1.97, "mean_Å": 2.05}, "O": {"count": 1, "shortest_Å": 2.64, "mean_Å": 2.64}, "Ti": {"count": 8, "shortest_Å": 2.64, "mean_Å": 3.02}}, "charge_e": 1.52, "volume_Å³": 10.7, "moment_μB": 1.7, "cell's_moment_μB": 4.0, "moment's_size_in_each_method_μB": {"r²SCAN": 1.7, "PBEsol": 1.3, "RPBE": 1.6}, "atoms_near": "N 1.93 -0.02 0.35; N -1.95 -0.09 -0.28; N -0.05 -1.87 0.95; N 0.19 2.14 0.02; O -0.67 0.87 -2.40; Ti -1.62 1.88 -0.90; Ti 1.91 -1.84 1.00; Ti -1.91 -2.09 0.22; Ti 2.05 1.92 0.64; Ti -0.55 2.24 2.02; N -1.15 0.60 2.99; O -1.08 -2.71 -1.46; Ti -0.85 -1.41 2.82; O 1.49 -1.73 -2.36; Ti 2.94 -0.18 -1.45; N 1.36 1.62 2.54; Ti -2.80 0.42 1.71; O -2.31 2.18 1.01"}, "moving_most_across_the_top": "the guest", "at_the_end": {"neighbours": {"N": {"count": 2, "shortest_Å": 1.92, "mean_Å": 2.0}, "O": {"count": 3, "shortest_Å": 1.97, "mean_Å": 2.04}, "Ti": {"count": 8, "shortest_Å": 2.83, "mean_Å": 3.15}}, "charge_e": 1.75, "volume_Å³": 8.8, "moment_μB": 1.7, "cell's_moment_μB": 4.8, "moment's_size_in_each_method_μB": {"r²SCAN": 1.7, "PBEsol": 1.4, "RPBE": 1.6}}, "jump_Å": 2.67, "neighbours_left_behind": 9, "other_atoms_that_moved_over_1_Å": [], "band": [[0.0, 0.0], [0.4, 0.12], [0.7, 0.11], [0.9, 0.34], [1.4, 0.68], [2.0, 0.6], [2.5, 0.26], [2.5, 0.41], [2.7, 0.48]], "band's_warnings": ["neb_electronic_states", "neb_end_point"], "moved_with_spin": true, "rise_in_the_cell's_pressure_from_start_to_top_GPa": -0.41, "estimated_change_at_a_relaxed_volume_eV": {"barrier": 0.0}}}], "run_times": ["r²SCAN relaxations and elastic bands in our DFT code, for a hop into a vacancy, 4 runs (119 atoms): 23 to 35 s each on one H200.", "searches for lower electronic states, and single points in r²SCAN, PBEsol and RPBE, in our DFT code, 7 runs (119 to 120 atoms): 40 to 218 s each on one H200.", "a search for paths on the learned potential PET-MAD-S 1.6, 4 runs (119 atoms): 547 to 746 s each on 4 vCPUs (AMD EPYC).", "r²SCAN relaxations and elastic bands in our DFT code, for a hop into a vacancy, 4 runs (119 atoms): 86 to 123 s each on one H100.", "searches for lower electronic states, and single points in r²SCAN, PBEsol and RPBE, in our DFT code, 8 runs (119 to 120 atoms): 34 to 153 s each on one H100.", "r²SCAN relaxations in our DFT code, of a guest on the host's site, 4 runs (120 atoms): 737 to 1,290 s each on 8 vCPUs (Intel Xeon).", "r²SCAN relaxation of an element's crystal in our DFT code, 2 runs (1 to 2 atoms): 15 to 41 s each on 8 vCPUs (AMD EPYC, Intel Xeon).", "PBEsol relaxation of an element's crystal in our DFT code, 2 runs (1 to 2 atoms): 11 to 12 s each on 8 vCPUs (AMD EPYC).", "RPBE relaxation of an element's crystal in our DFT code, 2 runs (1 to 2 atoms): 12 to 27 s each on 8 vCPUs (AMD EPYC, Intel Xeon)."]}